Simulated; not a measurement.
{"formula": "CuZrTiSe4", "space_group": "Imma", "property": "orbital make-up of the electronic states", "method": {"name": "r²SCAN, with Löwdin's projections of the states", "program": "our DFT code", "known_error": "In our tests on 61 crystals, our DFT code and VASP agreed within 0.05 eV on a centre and 1 point on a share nine times in ten, but another choice of orbitals often changes a share by 10 to 60% of itself, and typically moves a centre by 0.1 eV, or by 0.3 for an early metal's d and 0.7 for a metal's p."}, "notes": ["Our DFT code projects the states on free atoms' orbitals, made orthogonal by Löwdin's method, and our own script averages over energy, so counts and shares are approximate.", "A shell's centre is the mean energy of the middle 80% of its filled states, over all its element's atoms, and its marks are the means around their 10% and 90% points. Its count includes its share of the bonds, so a formally empty shell has one too.", "Energies are from the Fermi level, and states are counted down to −12 eV, or −17 for Zr 4d, Ti 3d and Se 4p. A shell may have gaps between its marks, so its centre is a mean and needn't be a level. Weight in a distant band can pull a mark far out, and the centre too.", "Densities of states are of both spins, and are converged to about 5%, except beside narrow peaks and in dips. Those at the Fermi level are averaged over about 0.1 eV, so beside a steep edge they take in its tail.", "The rest of the states lies in shells that aren't named, such as most elements' outer s, or in no orbital, as between the atoms. Most metals' empty p shells aren't projected on, so their neighbours' counts and shares take in part of that weight.", "These states are calculated without spin–orbit coupling, which would split Se 4p.", "The remaining notes are on the crystal's structure and ground state.", "Without a U, r²SCAN can turn an insulating sulfide or selenide with moments into a metal, as r²SCAN did GaV₄S₈ in our tests, though most such metals had no gap in HSE06 either.", "r²SCAN can give a metal moments that are too large, or that the real one lacks, and can choose the wrong order."], "structure": {"cell": {"a": 7.563, "b": 7.647, "c": 10.735}, "sites": [["Cu", "4e", 0, 0.25, 0.6301], ["Zr", "4a", 0, 0, 0], ["Ti", "4c", 0.25, 0.25, 0.25], ["Se", "8h", 0, 0.0125, 0.2507], ["Se", "8i", 0.25, 0.25, 0.4941]], "relaxed_in": "r²SCAN", "starting_structure": "a calculated one from the Alexandria database"}, "values": {"filled_shells": {"Cu 3d": {"electrons_per_atom": 9.7, "centre_eV": -2.37, "lower_mark_eV": -4.1, "upper_mark_eV": -1.4}, "Zr 4d": {"electrons_per_atom": 2.7, "centre_eV": null, "lower_mark_eV": null, "upper_mark_eV": -1.2}, "Ti 3d": {"electrons_per_atom": 2.7, "centre_eV": -2.49, "lower_mark_eV": -6.4, "upper_mark_eV": -0.1}, "Se 4p": {"electrons_per_atom": 4.7, "centre_eV": -3.69, "lower_mark_eV": -5.4, "upper_mark_eV": -1.7}}, "states_at_the_fermi_level_per_eV_per_atom": 0.4, "mean_states_per_eV_per_atom_in_ranges_from_the_fermi_level": {"−1.5 to 0 eV": 0.4, "−0.3 to 0 eV": 0.38, "0 to 0.3 eV": 0.36, "0 to 1.5 eV": 0.62}, "shares_at_the_fermi_level_percent": {"Ti 3d": 62, "Zr 4d": 17, "Se 4p": 13, "Cu 3d": 3, "the rest": 5}, "states_at_the_fermi_level_per_eV_per_atom_of_its_element": {"Cu 3d": 0.081, "Zr 4d": 0.48, "Ti 3d": 1.76, "Se 4p": 0.093}}, "ground_state": {"method": "r²SCAN", "program": "our DFT code", "energy_above_hull_meV_per_atom": 30, "magnetic_order": "ferromagnetic"}, "notes_on_the_results": {"notes": ["Part of Zr 4d lies far down, among the s bands, which pull its lower mark down to −9.8 eV, and can pull its centre too, which comes out at −3.74 eV, so neither is given as a value.", "Within 1.5 eV of the Fermi level the density of states, per eV and atom and averaged over about 0.1 eV, is highest (1.44) at the lower end of that range. Within 1.5 eV of the Fermi level it is lowest (0.10) at −0.50 eV."]}, "run_times": {"this_property": ["Our DFT code, r²SCAN single point with density of states (14 atoms, 6×6×6 k-mesh, 11×11×11 k-mesh for the density of states, spin-polarised): 86 s on 16 vCPUs (AMD EPYC)."]}}